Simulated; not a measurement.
{"material": "amorphous SiO₂/largely crystalline HfO₂ with an oxide layer of 50% Sc and 50% W", "family": "dipole layers between amorphous silica and largely crystalline hafnia", "design": {"dopant": "W", "codopant": "Sc", "share": 50}, "added_cations_1e14_per_cm2": {"Sc": 3.63, "W": 3.63}, "method": "Learned potentials made this structure. NEP89 quenched the two films, and PET-MAD relaxed them, and then, with every mass set to 25 u, melted the middle of the stack at 5000 K, held it at 3200 K for 4.5 ps, cooled it to 1400 K in 9 ps and then to 100 K, and relaxed it. r²SCAN at 500 eV (PAW, Γ point, dipole correction) then relaxed it for up to 12 steps, towards 0.12 eV/Å. Atoms tagged 0 stayed where the potentials put them, and those tagged 2 moved as one body. The undoped stacks' and crystalline oxides' values were calculated beforehand in the DFT code, with the same PAW files. A threshold shift is the vacuum step of a blank, which is the same stack with a layer of HfO₂, less this stack's.", "check_against_measurements": "This method missed its check: for six elements, differences between mean shifts were 0.32 V off, where 0.25 was allowed and predicting no change gives 0.44. That supports a large change's direction, and not its size. The other quantities are unchecked. Measured with Sc alone, in other stacks: −0.05 V for a whole film of its oxide, with fixed charge taken out (Adachi et al., ECS Transactions 11(4), 157, 2007). No measured shift was compared for W.", "limits": "There is no silicon channel, gate metal or fixed charge, and the layer was put at the interface by hand. The potentials have no explicit long-range electrostatics. PET-MAD's energies favour large dipoles more than r²SCAN's do, so it probably exaggerates differences between layers. The slab's free faces can set its gap. The melt's height is fixed by an assumed volume for each oxide, which the added thickness mostly repeats.", "note": "This is one small glass. Its step scatters from glass to glass by 0.6 to 1.2 V, depending on the layer, so only the mean of many is a prediction. A state's shares are as the DFT code divides it among the atoms, and another division would give other shares.", "zero_of_the_shifts": "The blank only adds HfO₂ to HfO₂, which should shift nothing, yet its vacuum step lies 0.26 ± 0.05 V from that of the stack with no layer, for an unknown cause. So the zero of these shifts is unsure by about that much, and those from the blank were mostly more negative than the measured ones. This layer's mean shift is negative from the blank and positive from the stack with no layer, so the calculation doesn't show which way it moves a threshold.", "threshold_shift_of_all_cells_V": {"mean": -0.121, "standard_error": 0.074, "cells": 128, "mean_from_the_stack_with_no_layer": 0.144}, "r2SCAN": {"vacuum_step_hafnia_less_silica_eV": -1.373, "slab_gap_eV": 3.673, "highest_filled_state_shares": {"O": 0.94, "Si": 0.0, "Hf": 0.06, "W": 0.0, "Sc": 0.0}, "lowest_empty_state_shares": {"O": 0.39, "Si": 0.01, "Hf": 0.03, "W": 0.55, "Sc": 0.02}, "threshold_shift_V": 0.366, "largest_force_left_eV_per_angstrom": 0.148, "dopants": {"Sc": {"effective_coordination_number": 4.92, "oxygen_bond_angstrom": 2.076, "share_of_its_oxygens_on_Si": 0.21, "share_of_its_oxygens_on_Hf": 0.42}, "W": {"effective_coordination_number": 4.49, "oxygen_bond_angstrom": 1.847, "share_of_its_oxygens_on_Si": 0.16, "share_of_its_oxygens_on_Hf": 0.42}}, "Si_O_Si_bridges": 44, "oxygens_on_one_Si": 8, "O_O_bonds": 0}, "structure_from_the_learned_potentials": {"cell_angstrom": [10.5, 10.5, 30.0], "elements": "O Si O Si O O O O O O Si O Si O O O O Si O Si O O O Si O O Si O O O O Si Si Si O O Si O Si O O O O O O O Si Si Si O Si O Si Si O Si O O O O Si O Si Si O O O O O O Si O O Hf O O Hf Hf Hf Hf O Hf O O Hf O Hf Hf Hf Hf O Hf O O O Hf O O Hf Hf O O O O O O O O O O O Hf Hf O O O O O Hf O Hf Hf O Hf Hf O O O Hf O O O O O O O Hf O O O O O O O O W Sc O O O O O O O Sc O O W O W O O O Sc O O W O O Sc", "tags": "01110011101001001010010001100110000011100011000111010000011110111111101121121222211212222111122112211222212212121121222121121112222112111112121111111111111111111111111111", "positions_angstrom": [[3.092, 1.121, 7.704], [1.295, 9.882, 11.058], [5.464, 6.046, 9.679], [6.43, 7.118, 10.471], [2.183, 6.984, 5.913], [3.866, 6.94, 7.953], [2.157, 2.088, 9.803], [1.678, 8.324, 11.417], [2.296, 3.279, 12.044], [9.058, 6.115, 8.622], [2.824, 1.925, 11.294], [5.565, 9.463, 7.546], [1.804, 0.98, 8.669], [0.315, 6.197, 10.595], [3.583, 2.873, 5.89], [0.832, 9.074, 6.551], [0.189, 4.2, 8.772], [8.568, 6.41, 7.112], [1.706, 10.066, 9.496], [7.041, 9.083, 8.107], [3.903, 4.361, 8.187], [9.061, 6.445, 15.314], [1.005, 6.893, 8.224], [4.42, 4.039, 6.673], [9.868, 6.897, 6.222], [5.804, 7.042, 12.025], [2.853, 4.569, 12.84], [9.535, 0.22, 5.543], [8.294, 2.97, 8.172], [0.015, 10.168, 14.56], [4.443, 1.89, 11.4], [8.001, 0.454, 6.076], [0.483, 0.132, 6.278], [3.167, 1.306, 6.099], [6.786, 10.088, 5.338], [8.024, 4.979, 6.489], [1.734, 6.713, 11.199], [7.912, 6.541, 10.812], [8.275, 5.168, 11.554], [7.524, 7.674, 7.353], [7.779, 2.079, 5.897], [0.487, 0.898, 7.725], [6.732, 8.534, 9.661], [9.159, 5.416, 12.869], [7.997, 10.326, 7.605], [5.934, 3.531, 6.879], [3.774, 6.914, 6.309], [9.434, 3.266, 9.3], [1.597, 3.707, 15.239], [2.17, 0.511, 11.881], [7.532, 3.424, 6.821], [1.996, 5.932, 12.584], [3.947, 5.738, 9.06], [5.308, 9.598, 5.949], [4.627, 8.132, 5.597], [0.841, 7.464, 6.7], [4.285, 0.281, 5.531], [9.892, 1.887, 9.999], [4.8, 4.011, 16.241], [10.194, 10.215, 11.305], [9.332, 1.131, 11.342], [4.343, 5.45, 5.845], [0.082, 5.825, 9.045], [5.756, 5.587, 12.805], [8.816, 4.066, 10.557], [10.199, 7.534, 17.785], [0.377, 4.64, 14.733], [2.849, 6.043, 10.188], [7.715, 1.217, 11.371], [1.712, 0.873, 5.466], [9.378, 5.088, 14.43], [4.383, 4.846, 12.422], [3.679, 3.086, 22.655], [6.435, 8.094, 19.101], [7.38, 5.033, 17.047], [8.88, 8.333, 24.61], [1.426, 8.428, 19.03], [10.177, 3.082, 24.238], [2.265, 8.334, 23.137], [4.929, 3.082, 24.24], [6.4, 10.082, 22.848], [6.546, 1.346, 19.182], [5.856, 9.97, 19.47], [8.929, 6.581, 22.652], [9.203, 10.142, 20.378], [8.88, 1.335, 24.61], [10.176, 6.581, 24.238], [10.178, 10.081, 24.239], [7.514, 1.332, 23.134], [1.16, 4.682, 18.672], [2.526, 8.281, 20.906], [3.966, 3.151, 20.637], [8.455, 3.874, 14.968], [8.929, 10.081, 22.653], [3.631, 8.335, 24.613], [6.523, 4.803, 19.326], [7.809, 8.35, 20.816], [3.63, 4.839, 24.614], [2.264, 4.835, 23.138], [3.764, 6.477, 20.49], [5.114, 4.831, 20.84], [0.821, 4.832, 24.66], [3.63, 1.335, 24.612], [8.88, 4.834, 24.611], [1.152, 6.584, 22.849], [10.338, 4.948, 20.291], [8.93, 3.082, 22.652], [6.073, 8.331, 24.658], [7.77, 1.417, 20.987], [6.402, 3.082, 22.849], [2.63, 3.183, 19.087], [4.928, 10.081, 24.239], [1.367, 1.34, 19.342], [7.988, 6.406, 19.05], [6.072, 1.332, 24.661], [1.953, 3.985, 16.804], [1.151, 3.082, 22.851], [1.151, 10.084, 22.85], [7.515, 4.832, 23.134], [5.088, 1.414, 20.701], [2.264, 1.333, 23.138], [9.207, 6.601, 20.65], [3.017, 9.969, 19.094], [7.514, 8.333, 23.135], [4.223, 9.985, 20.692], [2.569, 4.822, 21.044], [2.264, 1.226, 17.386], [3.679, 10.083, 22.654], [4.928, 6.581, 24.238], [6.4, 6.582, 22.848], [3.68, 6.585, 22.654], [7.804, 4.794, 21.013], [9.957, 5.026, 17.529], [0.822, 8.332, 24.662], [7.886, 3.12, 19.016], [10.333, 1.345, 20.823], [9.23, 3.046, 20.552], [5.308, 6.398, 18.919], [10.36, 8.182, 20.407], [0.822, 1.331, 24.662], [2.221, 6.458, 18.939], [6.072, 4.831, 24.66], [7.556, 7.962, 17.228], [9.793, 1.877, 12.762], [8.162, 0.149, 18.816], [6.398, 3.823, 15.497], [8.862, 3.299, 17.195], [4.948, 8.645, 17.452], [2.556, 1.347, 20.992], [0.337, 10.166, 19.008], [6.054, 2.807, 14.041], [6.816, 4.512, 12.018], [2.87, 4.26, 14.409], [2.078, 9.075, 17.068], [3.732, 2.758, 17.425], [9.642, 1.729, 16.176], [3.574, 10.352, 15.457], [8.775, 6.659, 17.137], [5.049, 8.097, 20.732], [3.808, 9.958, 17.203], [4.846, 0.973, 17.649], [6.201, 5.511, 14.347], [5.273, 3.212, 18.87], [1.605, 0.34, 15.693], [0.035, 2.838, 18.806], [6.983, 2.506, 16.596], [9.489, 1.12, 14.472], [1.363, 2.149, 14.865], [7.891, 0.549, 14.31], [6.214, 2.303, 12.092]]}, "structure_after_r2SCAN": {"cell_angstrom": [10.5, 10.5, 30.0], "elements": "O Si O Si O O O O O O Si O Si O O O O Si O Si O O O Si O O Si O O O O Si Si Si O O Si O Si O O O O O O O Si Si Si O Si O Si Si O Si O O O O Si O Si Si O O O O O O Si O O Hf O O Hf Hf Hf Hf O Hf O O Hf O Hf Hf Hf Hf O Hf O O O Hf O O Hf Hf O O O O O O O O O O O Hf Hf O O O O O Hf O Hf Hf O Hf Hf O O O Hf O O O O O O O Hf O O O O O O O O W Sc O O O O O O O Sc O O W O W O O O Sc O O W O O Sc", "tags": "01110011101001001010010001100110000011100011000111010000011110111111101121121222211212222111122112211222212212121121222121121112222112111112121111111111111111111111111111", "positions_angstrom": [[3.092, 1.121, 7.704], [1.276, 9.858, 11.034], [5.453, 6.029, 9.675], [6.406, 7.088, 10.493], [2.183, 6.984, 5.913], [3.866, 6.94, 7.953], [2.16, 2.073, 9.816], [1.657, 8.304, 11.4], [2.252, 3.206, 12.104], [9.058, 6.115, 8.622], [2.794, 1.88, 11.32], [5.565, 9.463, 7.546], [1.804, 0.98, 8.669], [0.292, 6.191, 10.583], [3.583, 2.873, 5.89], [0.832, 9.074, 6.551], [0.185, 4.202, 8.762], [8.568, 6.41, 7.112], [1.712, 10.055, 9.479], [7.041, 9.083, 8.107], [3.903, 4.361, 8.187], [8.652, 6.13, 15.345], [1.005, 6.893, 8.224], [4.42, 4.039, 6.673], [9.868, 6.897, 6.222], [5.783, 6.95, 12.053], [2.733, 4.534, 12.891], [9.535, 0.22, 5.543], [8.294, 2.97, 8.172], [-0.581, 10.361, 14.267], [4.41, 1.79, 11.406], [8.001, 0.454, 6.076], [0.483, 0.132, 6.278], [3.167, 1.306, 6.099], [6.786, 10.088, 5.338], [8.024, 4.979, 6.489], [1.709, 6.69, 11.194], [7.867, 6.463, 10.804], [8.16, 5.073, 11.542], [7.524, 7.674, 7.353], [7.779, 2.079, 5.897], [0.487, 0.898, 7.725], [6.722, 8.502, 9.665], [9.021, 5.31, 12.875], [7.997, 10.326, 7.605], [5.934, 3.531, 6.879], [3.774, 6.914, 6.309], [9.436, 3.266, 9.288], [1.378, 3.678, 15.284], [2.128, 0.472, 11.886], [7.532, 3.424, 6.821], [1.896, 5.896, 12.579], [3.947, 5.738, 9.06], [5.308, 9.598, 5.949], [4.627, 8.132, 5.597], [0.841, 7.464, 6.7], [4.285, 0.281, 5.531], [9.931, 1.882, 9.942], [4.399, 3.622, 16.281], [10.177, 10.207, 11.258], [9.294, 1.098, 11.222], [4.343, 5.45, 5.845], [0.078, 5.824, 9.038], [5.662, 5.475, 12.809], [8.778, 4.018, 10.547], [9.626, 7.219, 17.848], [0.136, 4.575, 14.8], [2.84, 6.039, 10.187], [7.688, 1.109, 11.15], [1.712, 0.873, 5.466], [9.125, 4.861, 14.411], [4.244, 4.84, 12.452], [3.033, 2.7, 22.671], [5.804, 7.73, 19.047], [6.998, 4.683, 16.909], [8.233, 7.946, 24.625], [0.806, 8.068, 19.055], [9.53, 2.695, 24.254], [1.619, 7.948, 23.153], [4.282, 2.696, 24.255], [5.754, 9.696, 22.863], [5.923, 0.938, 19.23], [5.24, 9.581, 19.518], [8.282, 6.194, 22.668], [8.577, 9.748, 20.398], [8.233, 0.948, 24.625], [9.53, 6.195, 24.253], [9.531, 9.694, 24.254], [6.867, 0.945, 23.15], [0.65, 4.314, 18.806], [1.92, 7.926, 20.937], [3.362, 2.739, 20.666], [8.289, 3.491, 14.742], [8.282, 9.694, 22.668], [2.984, 7.948, 24.629], [5.91, 4.422, 19.391], [7.178, 7.954, 20.809], [2.984, 4.452, 24.629], [1.618, 4.448, 23.154], [3.156, 6.109, 20.503], [4.484, 4.452, 20.868], [0.174, 4.446, 24.676], [2.984, 0.949, 24.628], [8.233, 4.447, 24.626], [0.505, 6.197, 22.864], [9.71, 4.566, 20.347], [8.284, 2.696, 22.667], [5.427, 7.945, 24.673], [7.141, 1.033, 20.998], [5.755, 2.695, 22.865], [2.062, 2.746, 19.112], [4.281, 9.695, 24.254], [0.769, 0.94, 19.372], [7.384, 5.994, 19.039], [5.426, 0.945, 24.676], [1.602, 3.804, 16.894], [0.504, 2.696, 22.866], [0.505, 9.698, 22.865], [6.868, 4.445, 23.15], [4.462, 1.015, 20.743], [1.617, 0.947, 23.154], [8.572, 6.233, 20.662], [2.362, 9.674, 19.131], [6.867, 7.946, 23.15], [3.585, 9.583, 20.709], [1.91, 4.425, 21.004], [1.657, 0.868, 17.4], [3.033, 9.697, 22.67], [4.281, 6.195, 24.254], [5.754, 6.195, 22.863], [3.033, 6.198, 22.669], [7.17, 4.41, 21.041], [9.469, 4.707, 17.612], [0.175, 7.946, 24.677], [7.308, 2.759, 19.001], [9.705, 0.976, 20.829], [8.623, 2.675, 20.566], [4.713, 6.002, 18.914], [9.744, 7.795, 20.458], [0.175, 0.945, 24.678], [1.637, 6.118, 18.988], [5.426, 4.444, 24.676], [6.987, 7.562, 17.219], [9.621, 1.966, 12.632], [7.541, -0.255, 18.828], [5.969, 3.615, 15.482], [8.451, 2.939, 17.248], [4.297, 8.337, 17.46], [1.925, 0.979, 21.038], [-0.295, 9.786, 19.055], [5.602, 2.754, 13.954], [6.712, 4.407, 12.011], [2.638, 4.291, 14.474], [1.466, 8.663, 17.133], [3.205, 2.389, 17.438], [9.416, 1.534, 16.117], [2.881, 10.059, 15.456], [8.254, 6.299, 17.148], [4.43, 7.701, 20.719], [3.099, 9.613, 17.176], [4.229, 0.604, 17.679], [6.019, 5.329, 14.383], [4.702, 2.82, 18.913], [0.933, 0.345, 15.613], [-0.529, 2.481, 18.831], [6.682, 2.218, 16.388], [8.985, 1.375, 14.298], [1.202, 2.122, 14.872], [7.376, 0.888, 13.886], [6.186, 2.001, 12.159]]}, "run_times": ["melt and quench of 2 cells with the learned potential PET-MAD, 64 runs (170 atoms): 4,254 to 5,451 s each on 4 vCPUs (AMD EPYC).", "r²SCAN relaxation, 128 runs (170 atoms): 150 to 1,060 s each on 16 vCPUs (AMD EPYC, Intel Xeon).", "HSE06 single point, 4 runs (170 atoms): 448 to 1,343 s each on 16 vCPUs (AMD EPYC, Intel Xeon)."]}